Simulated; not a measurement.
{"formula": "Cu3(AsO4)2", "space_group": "P2_1/c", "property": "orbital make-up of the electronic states", "method": {"name": "r²SCAN+U (U = 3 eV on Cu), with Löwdin's projections of the states", "program": "our DFT code", "known_error": "In our tests on eleven compounds of Cr to Ni, VASP's U, which acts on other orbitals than our DFT code's, gave the d states 1 to 9 points more of the valence edge, in one made the lowest empty state another band's, and moved the d states' centre up by up to 0.4 eV and the anion's p down by up to 0.6 in the five where those were compared, while another choice of orbitals often changes a share by 10 to 60% of itself."}, "notes": ["Our DFT code projects the states on free atoms' orbitals, made orthogonal by Löwdin's method, and our own script averages over energy, so counts and shares are approximate.", "A shell's centre is the mean energy of the middle 80% of its filled states, over all its element's atoms, and its marks are the means around their 10% and 90% points. Its count includes its share of the bonds, so a formally empty shell has one too.", "What a shell has below the lowest energy that is counted, as in the 2s bands of N, O and F, is left out, so its count can be short.", "Energies are from the valence-band top, and states are counted down to −12 eV, or −17 for As 4s. A shell may have gaps between its marks, so its centre is a mean and needn't be a level. Weight in a distant band can pull a mark far out, and the centre too.", "The U lowers the filled states of the shell that it acts on and raises the empty ones, so these figures depend on its size.", "The shares of the highest filled and the lowest empty state are means over any states that are degenerate with them. Those within 0.3 eV can differ, since a flatter band nearby can outweigh that state.", "The rest of the states lies in shells that aren't named, such as most elements' outer s, or in no orbital, as between the atoms. Most metals' empty p shells aren't projected on, so their neighbours' counts and shares take in part of that weight.", "The remaining notes are on the crystal's structure and ground state.", "In our tests on ten oxides and oxychlorides of divalent Cu, the gap in r²SCAN with a U missed measured ones by 0.4 eV on average, and was from 1.0 too narrow to 0.4 too wide.", "r²SCAN+U can choose the wrong magnetic order, or give one to a crystal that really has none."], "caution": "The crystal's structure or ground state is in some doubt; see the notes after the results.", "structure": {"cell": {"a": 6.314, "b": 8.663, "c": 11.347, "beta": 92.62}, "sites": [["Cu", "4e", 0.0911, 0.1917, 0.069], ["Cu", "4e", 0.24, 0.6596, 0.6325], ["Cu", "4e", 0.3814, 0.0271, 0.6202], ["As", "4e", 0.1043, 0.0627, 0.3494], ["As", "4e", 0.4162, 0.6162, 0.3676], ["O", "4e", 0.0433, 0.2448, 0.3942], ["O", "4e", 0.0837, 0.0673, 0.6181], ["O", "4e", 0.13, 0.0518, 0.2018], ["O", "4e", 0.205, 0.6356, 0.4541], ["O", "4e", 0.3293, 0.5015, 0.9179], ["O", "4e", 0.3428, 0.657, 0.2244], ["O", "4e", 0.3939, 0.2423, 0.0825], ["O", "4e", 0.484, 0.0702, 0.8669]], "relaxed_in": "r²SCAN+U (U = 3 eV on Cu)", "starting_structure": "a measured one from the Crystallography Open Database"}, "values": {"filled_shells": {"Cu 3d": {"electrons_per_atom": 9.2, "centre_eV": -3.11, "lower_mark_eV": -5.3, "upper_mark_eV": -1.0}, "As 4s": {"electrons_per_atom": 0.5, "centre_eV": -8.99, "lower_mark_eV": -9.4, "upper_mark_eV": -6.0}, "As 4p": {"electrons_per_atom": 1.2, "centre_eV": -5.05, "lower_mark_eV": -6.5, "upper_mark_eV": -2.0}, "O 2p": {"electrons_per_atom": 5.1, "centre_eV": -2.83, "lower_mark_eV": -6.5, "upper_mark_eV": -0.5}}, "shares_within_0.3_eV_of_the_valence_band_top_percent": {"O 2p": 75, "Cu 3d": 22, "the rest": 2}, "shares_within_0.3_eV_of_the_conduction_band_bottom_percent": {"Cu 3d": 70, "O 2p": 22, "As 4p": 1, "As 4s": 1, "the rest": 6}, "shares_of_the_highest_filled_state_percent": {"O 2p": 74, "Cu 3d": 23, "the rest": 2}, "shares_of_the_lowest_empty_state_percent": {"Cu 3d": 72, "O 2p": 18, "As 4p": 2, "As 4s": 2, "the rest": 7}}, "ground_state": {"method": "r²SCAN+U", "program": "our DFT code", "energy_above_hull_meV_per_atom": 0, "magnetic_order": "antiferromagnetic"}, "notes_on_the_results": {"notes": ["The remaining notes are on the crystal's structure and ground state.", "In rougher runs, whose k-points may differ, another magnetic order lies only 2.9 meV per Cu above the one that is given, and has a gap in r²SCAN+U that is about 0.3 eV narrower.", "The electrons with a U may settle in several states, and this is the lowest that a search found in this cell."]}, "run_times": {"this_property": ["Our DFT code, r²SCAN+U single point with density of states (104 atoms, 3×3×3 k-mesh, 175-point k-mesh for the density of states, spin-polarised): 18 min on 16 vCPUs (AMD EPYC)."]}}